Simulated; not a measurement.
{"material": "amorphous SiO₂/largely crystalline HfO₂ with an oxide layer of 75% Lu and 25% W", "family": "dipole layers between amorphous silica and largely crystalline hafnia", "design": {"dopant": "W", "codopant": "Lu", "share": 75}, "added_cations_1e14_per_cm2": {"Lu": 5.44, "W": 1.81}, "method": "Learned potentials made this structure. NEP89 quenched the two films, and PET-MAD relaxed them, and then, with every mass set to 25 u, melted the middle of the stack at 5000 K, held it at 3200 K for 4.5 ps, cooled it to 1400 K in 9 ps and then to 100 K, and relaxed it. r²SCAN at 500 eV (PAW, Γ point, dipole correction) then relaxed it for up to 12 steps, towards 0.12 eV/Å. Atoms tagged 0 stayed where the potentials put them, and those tagged 2 moved as one body. The undoped stacks' and crystalline oxides' values were calculated beforehand in the DFT code, with the same PAW files. A threshold shift is the vacuum step of a blank, which is the same stack with a layer of HfO₂, less this stack's.", "check_against_measurements": "This method missed its check: for six elements, differences between mean shifts were 0.32 V off, where 0.25 was allowed and predicting no change gives 0.44. That supports a large change's direction, and not its size. The other quantities are unchecked. No measured shift was compared for Lu. No measured shift was compared for W.", "limits": "There is no silicon channel, gate metal or fixed charge, and the layer was put at the interface by hand. The potentials have no explicit long-range electrostatics. PET-MAD's energies favour large dipoles more than r²SCAN's do, so it probably exaggerates differences between layers. The slab's free faces can set its gap. The melt's height is fixed by an assumed volume for each oxide, which the added thickness mostly repeats.", "note": "This is one small glass. Its step scatters from glass to glass by 0.6 to 1.2 V, depending on the layer, so only the mean of many is a prediction. A state's shares are as the DFT code divides it among the atoms, and another division would give other shares.", "zero_of_the_shifts": "The blank only adds HfO₂ to HfO₂, which should shift nothing, yet its vacuum step lies 0.26 ± 0.05 V from that of the stack with no layer, for an unknown cause. So the zero of these shifts is unsure by about that much, and those from the blank were mostly more negative than the measured ones. This layer's mean shift is negative from the blank and positive from the stack with no layer, so the calculation doesn't show which way it moves a threshold.", "threshold_shift_of_all_cells_V": {"mean": -0.104, "standard_error": 0.07, "cells": 127, "mean_from_the_stack_with_no_layer": 0.164}, "r2SCAN": {"vacuum_step_hafnia_less_silica_eV": -0.294, "slab_gap_eV": 2.552, "highest_filled_state_shares": {"Si": 0.0, "O": 0.94, "Hf": 0.06, "Lu": 0.0, "W": 0.0}, "lowest_empty_state_shares": {"Si": 0.02, "O": 0.39, "Hf": 0.0, "Lu": 0.02, "W": 0.57}, "threshold_shift_V": -0.867, "largest_force_left_eV_per_angstrom": 0.125, "dopants": {"Lu": {"effective_coordination_number": 5.47, "oxygen_bond_angstrom": 2.207, "share_of_its_oxygens_on_Si": 0.29, "share_of_its_oxygens_on_Hf": 0.68}, "W": {"effective_coordination_number": 4.62, "oxygen_bond_angstrom": 1.843, "share_of_its_oxygens_on_Si": 0.3, "share_of_its_oxygens_on_Hf": 0.4}}, "Si_O_Si_bridges": 43, "oxygens_on_one_Si": 10, "O_O_bonds": 0}, "structure_from_the_learned_potentials": {"cell_angstrom": [10.5, 10.5, 30.0], "elements": "Si Si O O Si O Si O Si Si O O O O O O Si O O Si O O Si O O O O O Si O O O O Si O O Si Si O O Si O Si Si O O Si Si O O O O O O Si O O O O O O O Si O O Si O Si Si O O Si O O O O O O Hf O Hf O O O Hf O O O O O O O Hf O O Hf O O O Hf O Hf Hf Hf Hf O Hf O Hf Hf O Hf O O O O O Hf O O Hf Hf O O Hf Hf O O O O O O O O O Hf Hf O O O Hf O Hf Hf Lu W W O O O O O O O O O O O O O Lu O Lu Lu O Lu Lu", "tags": "01010000111000011101111001001111111001100001110001010110001110011110111022211112211121111122122211112122122121122121211221212111121112221121111211111111111111111111111", "positions_angstrom": [[4.026, 0.804, 6.31], [8.14, 2.314, 12.251], [7.85, 9.579, 5.464], [8.011, 5.614, 10.109], [6.425, 9.243, 6.221], [7.815, 1.216, 8.678], [9.622, 6.257, 6.139], [5.628, 2.714, 8.957], [5.189, 7.69, 11.256], [2.893, 2.383, 11.003], [0.865, 4.292, 14.165], [0.784, 2.546, 5.619], [5.471, 4.987, 5.67], [0.204, 5.222, 5.438], [9.85, 6.064, 7.758], [6.172, 7.545, 9.968], [6.646, 1.736, 9.681], [2.013, 9.822, 9.629], [6.724, 6.075, 7.731], [6.68, 6.129, 9.345], [10.295, 4.572, 9.931], [3.626, 3.686, 10.411], [2.057, 4.377, 13.125], [9.876, 7.841, 5.792], [8.093, 5.905, 5.629], [4.616, 9.181, 11.527], [2.8, 4.302, 5.558], [1.184, 4.244, 7.632], [9.165, 4.926, 11.02], [5.78, 0.449, 10.128], [1.656, 6.196, 9.388], [2.123, 1.837, 9.692], [6.11, 0.537, 12.793], [4.691, 3.976, 9.238], [5.585, 5.106, 9.883], [3.598, 0.368, 7.843], [8.024, 10.09, 8.587], [2.263, 6.55, 10.885], [3.896, 6.71, 11.077], [4.524, 2.376, 6.154], [1.084, 0.961, 5.922], [5.212, 10.276, 5.837], [9.383, 9.387, 6.034], [8.858, 9.827, 11.47], [7.581, 2.491, 13.718], [3.929, 1.326, 11.727], [1.238, 4.073, 6.02], [2.177, 0.593, 8.632], [4.113, 4.438, 7.811], [7.171, 5.462, 13.791], [6.049, 7.687, 5.823], [1.768, 5.405, 11.909], [2.629, 0.649, 5.441], [8.035, 9.569, 10.098], [5.124, 0.21, 11.565], [6.734, 9.429, 7.824], [9.28, 9.691, 7.639], [1.032, 0.646, 7.51], [7.096, 2.506, 11.008], [2.113, 2.856, 12.366], [8.286, 8.706, 12.519], [10.432, 10.447, 5.34], [4.257, 4.004, 6.253], [10.316, 9.472, 10.976], [5.549, 4.744, 15.819], [1.41, 9.496, 11.122], [9.344, 6.139, 12.179], [0.467, 5.274, 8.652], [5.88, 0.87, 14.404], [9.096, 3.606, 11.919], [1.73, 7.948, 11.43], [6.55, 6.152, 6.136], [5.514, 9.752, 23.848], [7.98, 8.333, 22.505], [2.965, 9.876, 23.961], [8.15, 0.454, 18.541], [7.094, 2.255, 17.154], [0.197, 1.241, 21.926], [4.064, 3.381, 16.277], [10.488, 9.904, 24.004], [9.816, 1.329, 23.651], [3.439, 5.155, 17.219], [0.319, 8.114, 22.016], [4.81, 7.452, 15.63], [9.583, 4.667, 23.518], [1.806, 10.485, 12.292], [3.468, 4.688, 13.84], [9.577, 5.288, 18.929], [7.441, 5.499, 17.579], [0.318, 4.633, 21.795], [3.076, 6.534, 23.888], [8.004, 4.481, 22.334], [6.195, 1.2, 18.695], [0.58, 2.992, 23.797], [8.449, 6.359, 23.979], [6.736, 9.938, 22.278], [5.286, 2.3, 14.973], [8.77, 7.268, 14.801], [5.415, 4.796, 21.842], [9.268, 6.205, 17.131], [5.544, 1.277, 22.042], [8.015, 8.371, 19.624], [4.219, 8.216, 23.399], [1.909, 2.988, 22.272], [8.533, 0.737, 16.564], [2.732, 8.243, 21.985], [1.621, 9.939, 22.354], [7.702, 6.568, 20.576], [4.271, 1.029, 23.652], [9.918, 0.753, 19.832], [1.726, 5.918, 19.839], [9.641, 8.008, 23.556], [0.389, 6.419, 23.86], [5.302, 8.293, 21.611], [2.81, 4.781, 22.044], [1.394, 0.112, 20.095], [5.797, 1.72, 24.66], [4.583, 3.771, 20.201], [6.255, 7.912, 18.742], [8.667, 2.939, 24.36], [6.945, 6.308, 22.461], [0.519, 4.114, 19.567], [8.055, 0.849, 22.93], [2.467, 3.042, 20.237], [4.339, 4.916, 23.553], [2.227, 6.478, 18.037], [5.295, 5.203, 19.247], [9.795, 9.759, 15.715], [3.684, 7.888, 18.284], [3.495, 2.993, 23.722], [6.571, 10.01, 20.214], [0.047, 0.4, 17.839], [5.385, 10.15, 17.711], [5.568, 6.745, 23.835], [2.749, 1.125, 22.13], [1.703, 6.443, 22.29], [0.514, 3.625, 16.022], [9.118, 9.719, 20.655], [6.027, 4.272, 24.339], [6.322, 2.84, 19.977], [4.83, 9.007, 19.606], [2.39, 2.551, 15.519], [2.565, 1.298, 18.938], [6.856, 2.786, 23.42], [5.446, 6.342, 17.432], [8.084, 6.954, 13.246], [0.863, 9.745, 16.597], [4.156, 0.443, 19.754], [1.166, 8.091, 17.165], [1.9, 9.877, 15.11], [9.228, 4.671, 15.808], [6.062, 7.265, 12.596], [9.671, 2.149, 15.858], [2.525, 0.044, 17.375], [8.833, 0.849, 12.016], [4.448, 0.012, 14.564], [9.022, 8.004, 18.015], [0.758, 5.509, 17.02], [7.059, 0.221, 15.284], [4.297, 2.54, 18.141], [7.638, 4.613, 19.574], [9.54, 2.778, 19.94], [5.039, 6.004, 14.159], [7.411, 3.659, 15.47], [1.18, 2.982, 18.022], [2.652, 1.011, 13.873], [4.101, 9.34, 16.294]]}, "structure_after_r2SCAN": {"cell_angstrom": [10.5, 10.5, 30.0], "elements": "Si Si O O Si O Si O Si Si O O O O O O Si O O Si O O Si O O O O O Si O O O O Si O O Si Si O O Si O Si Si O O Si Si O O O O O O Si O O O O O O O Si O O Si O Si Si O O Si O O O O O O Hf O Hf O O O Hf O O O O O O O Hf O O Hf O O O Hf O Hf Hf Hf Hf O Hf O Hf Hf O Hf O O O O O Hf O O Hf Hf O O Hf Hf O O O O O O O O O Hf Hf O O O Hf O Hf Hf Lu W W O O O O O O O O O O O O O Lu O Lu Lu O Lu Lu", "tags": "01010000111000011101111001001111111001100001110001010110001110011110111022211112211121111122122211112122122121122121211221212111121112221121111211111111111111111111111", "positions_angstrom": [[4.026, 0.804, 6.31], [8.084, 2.211, 12.209], [7.85, 9.579, 5.464], [7.977, 5.594, 10.106], [6.425, 9.243, 6.221], [7.815, 1.216, 8.678], [9.622, 6.257, 6.139], [5.628, 2.714, 8.957], [5.113, 7.649, 11.206], [2.82, 2.343, 10.944], [0.644, 4.127, 14.061], [0.784, 2.546, 5.619], [5.471, 4.987, 5.67], [0.204, 5.222, 5.438], [9.85, 6.064, 7.758], [6.079, 7.505, 9.913], [6.596, 1.674, 9.641], [1.996, 9.794, 9.577], [6.724, 6.075, 7.731], [6.652, 6.098, 9.339], [10.268, 4.577, 9.92], [3.599, 3.648, 10.407], [1.871, 4.206, 13.082], [9.876, 7.841, 5.792], [8.093, 5.905, 5.629], [4.427, 9.101, 11.279], [2.8, 4.302, 5.558], [1.184, 4.244, 7.632], [9.121, 4.874, 11.017], [5.664, 0.392, 9.94], [1.679, 6.147, 9.405], [2.05, 1.862, 9.618], [5.997, 0.313, 12.58], [4.671, 3.952, 9.241], [5.559, 5.08, 9.897], [3.598, 0.368, 7.843], [8.024, 10.09, 8.587], [2.232, 6.476, 10.926], [3.87, 6.567, 11.231], [4.524, 2.376, 6.154], [1.084, 0.961, 5.922], [5.212, 10.276, 5.837], [9.383, 9.387, 6.034], [8.834, 9.75, 11.436], [7.426, 2.379, 13.626], [3.821, 1.225, 11.583], [1.238, 4.073, 6.02], [2.177, 0.593, 8.632], [4.113, 4.438, 7.811], [7.026, 5.332, 13.508], [6.049, 7.687, 5.823], [1.706, 5.351, 11.949], [2.629, 0.649, 5.441], [7.946, 9.567, 10.093], [4.991, 0.105, 11.353], [6.734, 9.429, 7.824], [9.28, 9.691, 7.639], [1.032, 0.646, 7.51], [7.009, 2.368, 11.004], [1.968, 2.753, 12.259], [8.302, 8.619, 12.478], [10.432, 10.447, 5.34], [4.257, 4.004, 6.253], [10.239, 9.332, 10.821], [5.368, 4.476, 15.48], [1.325, 9.423, 11.024], [9.307, 6.054, 12.187], [0.467, 5.274, 8.652], [5.549, 0.459, 14.161], [9.031, 3.502, 11.832], [1.732, 7.908, 11.398], [6.55, 6.152, 6.136], [5.115, 9.589, 23.46], [7.581, 8.17, 22.118], [2.566, 9.712, 23.574], [7.777, 0.409, 18.209], [6.631, 1.995, 16.698], [-0.229, 1.15, 21.517], [3.817, 3.196, 15.881], [10.088, 9.74, 23.617], [9.417, 1.166, 23.264], [3.134, 4.937, 16.839], [-0.096, 7.943, 21.624], [4.562, 7.143, 15.315], [9.184, 4.503, 23.131], [1.616, 10.476, 12.155], [3.268, 4.377, 13.878], [9.242, 5.34, 18.892], [7.236, 5.208, 17.292], [-0.071, 4.452, 21.404], [2.677, 6.37, 23.501], [7.605, 4.318, 21.947], [5.782, 1.026, 18.292], [0.181, 2.829, 23.41], [8.05, 6.195, 23.592], [6.337, 9.774, 21.891], [4.702, 1.83, 14.548], [8.471, 7.136, 14.778], [5.04, 4.579, 21.467], [9.059, 6.036, 17.003], [5.145, 1.114, 21.655], [7.651, 8.202, 19.301], [3.82, 8.052, 23.012], [1.51, 2.825, 21.885], [8.211, 0.476, 16.248], [2.333, 8.079, 21.598], [1.222, 9.776, 21.967], [7.248, 6.407, 20.22], [3.872, 0.866, 23.264], [9.543, 0.656, 19.435], [1.461, 5.806, 19.566], [9.242, 7.845, 23.169], [-0.01, 6.255, 23.473], [4.91, 8.13, 21.232], [2.41, 4.617, 21.657], [0.997, -0.048, 19.746], [5.398, 1.556, 24.272], [4.216, 3.562, 19.832], [5.916, 7.738, 18.35], [8.268, 2.775, 23.973], [6.546, 6.144, 22.074], [0.182, 3.988, 19.193], [7.656, 0.685, 22.543], [2.119, 2.88, 19.852], [3.94, 4.753, 23.166], [1.964, 6.24, 17.744], [4.896, 5.017, 18.898], [9.565, 9.65, 15.189], [3.341, 7.681, 17.908], [3.096, 2.83, 23.335], [6.214, 9.812, 19.818], [-0.432, -0.084, 17.474], [4.958, 9.955, 17.338], [5.169, 6.582, 23.448], [2.35, 0.961, 21.743], [1.304, 6.28, 21.903], [0.235, 3.314, 15.865], [8.772, 9.61, 20.25], [5.628, 4.108, 23.952], [5.955, 2.633, 19.6], [4.475, 8.822, 19.231], [2.052, 2.276, 15.371], [2.19, 1.07, 18.568], [6.457, 2.623, 23.033], [5.234, 6.083, 17.113], [7.948, 6.874, 13.157], [0.485, 9.347, 16.239], [3.795, 0.229, 19.41], [0.643, 7.561, 16.688], [1.673, 9.522, 14.85], [9.139, 4.618, 15.578], [6.004, 7.329, 12.544], [9.246, 2.031, 15.698], [2.046, -0.368, 17.135], [8.847, 0.77, 11.998], [4.218, -0.522, 14.185], [8.612, 7.884, 17.655], [0.465, 4.92, 17.212], [6.742, -0.135, 15.036], [3.926, 2.338, 17.78], [7.383, 4.355, 19.383], [9.08, 2.741, 19.519], [4.872, 5.77, 13.818], [7.339, 3.562, 15.35], [0.68, 2.44, 17.834], [2.544, 0.809, 13.779], [3.724, 8.968, 15.981]]}, "run_times": ["melt and quench of 2 cells with the learned potential PET-MAD, 64 runs (167 atoms): 3,317 to 6,830 s each on 4 vCPUs (AMD EPYC).", "r²SCAN relaxation, 128 runs (167 atoms): 148 to 882 s each on 16 vCPUs (AMD EPYC, Intel Xeon).", "HSE06 single point, 4 runs (167 atoms): 535 to 853 s each on 16 vCPUs (AMD EPYC, Intel Xeon)."]}